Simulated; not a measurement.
{"formula": "Ag2InSn", "space_group": "P4/mmm", "property": "plasma frequency and Fermi velocity", "method": {"name": "r²SCAN", "program": "The DFT code and BoltzTraP2 26.3.1", "known_error": "In our tests on 28 metals, its plasma frequencies missed the measured ones by 13% in the median and were mostly too high, most of all in the magnets Fe and FeSn, at 1.7 and 2.6 times the measured."}, "notes": ["BoltzTraP2 interpolated the bands from 1452 irreducible k-points. The sums over the Fermi surface are at 300 K, without spin–orbit coupling. The plasma frequency is Drude's, unscreened. All electrons are taken to have one mean free path λ, which isn't calculated. Correlations that make electrons heavier are left out.", "The remaining notes are on the crystal's structure and ground state.", "r²SCAN puts grey tin, the reference for Sn, about 0.1 eV per atom too far below white tin, the metal (against the real difference in Mehl et al., arXiv:2010.07168). So a metal's formation energy can be about 0.1 eV too high for each Sn atom, as our fit to measured intermetallics also finds, with a wide scatter. That changes its energy above the hull only where elemental Sn is a competing phase."], "values": {"plasma_frequency_eV": 8.44, "rms_fermi_velocity_1e5_m_per_s": 13.4, "resistivity_times_mean_free_path_1e-16_ohm_m2": 9.53, "lowest_plasma_frequency_eV": 7.89, "highest_plasma_frequency_eV": 8.7, "resistivity_times_mean_free_path_along_best_axis_1e-16_ohm_m2": 8.94, "resistivity_times_mean_free_path_along_worst_axis_1e-16_ohm_m2": 11.0}, "structure": {"cell": {"a": 4.395, "c": 4.362}, "sites": [["Ag", "2e", 0, 0.5, 0.5], ["In", "1a", 0, 0, 0], ["Sn", "1c", 0.5, 0.5, 0]], "relaxed_in": "r²SCAN", "starting_structure": "a calculated one from the Alexandria database"}, "ground_state": {"method": "r²SCAN", "program": "dft", "energy_above_hull_meV_per_atom": 134, "magnetic_order": "none"}, "notes_on_the_results": {"notes": ["The plasma frequency is 8.70 eV in the ab plane and 7.89 along c, with a root mean square of 8.44. On their own k-mesh, these sums have 0.32 states per eV and atom at the Fermi level.", "The resistivity times λ is 8.94 × 10⁻¹⁶ Ω m² in the ab plane and 11.0 along c, with a harmonic mean of 9.53.", "The remaining notes are on the crystal's structure and ground state.", "Another structure of this formula, one from Alexandria in space group Amm2, lies 38 meV per atom below the crystal."]}, "run_times": {"this_property": ["r²SCAN single point with band energies, 6 runs (4 atoms, 588 k-points): from 13 s (bands at 100 k-points) to 16 s (bands at 567 k-points) on 4 vCPUs (Intel Xeon), summing to 85 s.", "r²SCAN single point with band energies (4 atoms, 588 k-points, bands at 1,452 k-points): 12 s on 16 vCPUs (Intel Xeon).", "BoltzTraP2, band interpolation and Boltzmann transport, 4 runs (4 atoms, 6 bands): from 9 s (231 irreducible k-points) to 19 s (1,452 irreducible k-points) on 4 vCPUs (AMD EPYC), summing to 50 s.", "Together these used 12 vCPU-minutes."]}}